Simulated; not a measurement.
{"formula": "TiSnO4", "space_group": "Cm", "property": "point defect", "of": {"defect": "interstitial O"}, "method": {"name": "HSE06 supercell at one k-point, with the atoms held where r²SCAN left them after a search in PBEsol, and corrected for its size", "program": "VASP 6.6.1, with our DFT code for the band gap and the permittivities, and pydefect 0.10.1 for the correction"}, "notes": ["Charges from 0 to −2 were calculated, in a supercell of 90 atoms whose images lie 9.9 Å apart. There, at one mean-value k-point, away from Γ, VASP relaxed nine defect structures with PBEsol, and then, with r²SCAN, the best at each charge that the defect held. A relaxation stops, often at its first step in the second functional, once it is predicted to gain under 4 meV more in the first or 8 meV in the second, and that gain is counted. One that runs out of steps may have up to 50 meV left. The size correction (after Kumagai and Oba) uses a static permittivity of 19 to 59 by axis.", "VASP then ran HSE06 on three of the defect's structures and on the perfect cell, with the atoms held. Those are the states that were stable in r²SCAN or might become so, and the hybrid hasn't tested any other charge. The valence-band top is the perfect cell's highest level, moved by r²SCAN's step from its k-point to the true top, and the gap of 3.7 eV is HSE06's by our DFT code. These values leave out spin–orbit coupling, which hardly changes the ground state's gap.", "Only its likeliest places were calculated, so a lower one may have been missed. Only the nearest neighbours are listed, so longer bonds may be left out.", "In such a compound of Ti, HSE06's gap may be too wide as well as too narrow, and the levels' depths err with it.", "The remaining notes are on the crystal's structure and ground state.", "The gap in r²SCAN is typically 20 to 30% too narrow, by our tests."], "caution": "Some of these results are doubtful; see the notes after them.", "values": {"host_band_gap_eV": 3.67, "stable_charges": [0, -2], "further_charges_may_be_stable": true, "transition_levels": [{"charges": "0/-2", "above_valence_band_eV": 2.49, "below_conduction_band_eV": 1.18}]}, "structure": {"cell": {"a": 9.078, "b": 6.603, "c": 7.346, "beta": 112.33}, "sites": [["Ti", "2a", 0, 0, 0], ["Ti", "2a", 0.02, 0, 0.5073], ["Ti", "2a", 0.3414, 0, 0.8175], ["Sn", "2a", 0.343, 0, 0.317], ["Sn", "2a", 0.6761, 0, 0.1499], ["Sn", "2a", 0.6811, 0, 0.6532], ["O", "2a", 0.1153, 0, 0.7772], ["O", "2a", 0.2446, 0, 0.5303], ["O", "2a", 0.4383, 0, 0.1052], ["O", "2a", 0.5667, 0, 0.8463], ["O", "2a", 0.7909, 0, 0.4534], ["O", "2a", 0.9136, 0, 0.1893], ["O", "4b", 0.0144, 0.297, 0.4802], ["O", "4b", 0.1692, 0.1922, 0.1442], ["O", "4b", 0.351, 0.3019, 0.829]], "relaxed_in": "r²SCAN", "starting_structure": "a calculated one from the Materials Project"}, "ground_state": {"method": "r²SCAN", "program": "our DFT code", "energy_above_hull_meV_per_atom": 34, "magnetic_order": "none"}, "notes_on_the_results": {"notes": ["As the Fermi level rises through the gap, the defect's charge goes from 0 to −2. (0/−2) lies 2.49 eV above the valence-band top and 1.18 eV below the conduction-band bottom. It takes more than one electron at once (negative U), and there the charge −1 lies 0.63 eV higher. No positive state was found to be stable in the gap.", "Counting from the valence-band top, the study from r²SCAN's energies, in the same gap, has (0/−2) at 2.37 eV.", "At a charge of −2, it has 1 Ti at 1.92 Å, 2 Sn at 2.00 to 2.15 Å and 3 O at 2.20 to 2.34 Å, and one O atom has moved 0.7 Å away from it. At a charge of 0, it has 1 O at 1.47 Å, and one O atom has moved 0.7 Å away from it.", "At a charge of 0, HSE06 leaves a force of 1.1 eV/Å, net of any in the perfect cell, on an atom, so that state might gain up to some tenths of an eV by relaxing.", "No run was made at a positive charge, since the search stops where PBEsol shows no level of the defect's own for more holes, so such a state isn't ruled out. Not every starting structure settled in the search for a distortion that traps a hole at a charge of −2, so a lower state at a charge of −1 may have been missed.", "The remaining notes are on the crystal's structure and ground state.", "Another structure of this formula, one from the Materials Project in space group Cmmm, lies 9 meV per atom below the crystal."], "on_the_method": {"known_error": "This sort of defect wasn't checked systematically, but donors' levels deeper than 0.1 eV were 0.3 eV from measured ones on average, and anion vacancies' 0.5 eV."}}, "run_times": {"this_property": ["Our DFT code, r²SCAN single point (18 atoms, 48 k-points): 13 s on 4 vCPUs (AMD EPYC).", "Our DFT code, HSE06 single point (18 atoms, 48 k-points): 56 s on 16 vCPUs (AMD EPYC).", "Our DFT code, r²SCAN single point with band energies (18 atoms, 100 k-points, bands at 4 k-points): 22 s on 4 vCPUs (AMD EPYC).", "Our DFT code, r²SCAN DFPT Γ-point phonons, permittivity and Born charges with their ground state (18 atoms, 75 k-points, further k-points of its own for the field's response): 65 s on 16 vCPUs (AMD EPYC).", "pydefect, finite-size charge corrections, 19 runs: 2 to 9 s each on 4 vCPUs (AMD EPYC), summing to 74 s.", "Its runs, timed or not, include those on the perfect crystal, and the semilocal search for the defect's structures."]}}